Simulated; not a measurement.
{"formula": "Sr2Au2Bi", "space_group": "P4/mbm", "property": "Mössbauer parameters", "of": {"nucleus": "197Au"}, "method": {"name": "r²SCAN+rVV10", "program": "dft", "known_error": "Those of linear gold(I) were 11 to 38% too small, and those of square-planar gold(III) up to 1.9 mm/s off, most of all where the measured one is near zero."}, "notes": ["Spin–orbit coupling is left out, which can move the gradients at and beside Au and Bi. In our tests it moved some heavy elements' by next to nothing, and Bi's in Bi₂Se₃ by over half.", "The line was fitted to shifts from −1.47 to +2.45 mm/s, so one outside that range may be further off."], "structure": {"cell": {"a": 8.315, "c": 4.05}, "sites": [["Sr", "4g", 0.1789, 0.6789, 0], ["Au", "4h", 0.3822, 0.8822, 0.5], ["Bi", "2b", 0, 0, 0.5]], "relaxed_in": "r²SCAN+rVV10", "starting_structure": "a calculated one from the Alexandria database"}, "values": {"sites": {"Au": {"isomer_shift_mm_per_s": null, "quadrupole_splitting_mm_per_s": 2.66, "Vzz_1e21_V_per_m2": 24.5, "asymmetry": 0.36, "Vzz_axis": "along c"}}}, "ground_state": {"method": "r²SCAN+rVV10", "program": "dft", "energy_above_hull_meV_per_atom": 77, "magnetic_order": "none"}, "notes_on_the_results": {"notes": ["The parameters are for atoms at rest. Velocities are for the γ ray of 77.3 keV. The splitting has the sign of eQVzz, for the ground level's tabulated quadrupole moment Q of +547 mb (Stone, IAEA, INDC(NDS)-0833, 2021).", "At Au the isomer shift comes out as +6.37 mm/s.", "By Löwdin's projections in the DFT code, Au's d orbitals hold 9.71 electrons, and dxy + dx²−y² − (dxz + dyz)/2 − dz² is +0.01, with z along the axis of Vzz. These counts move charge from anions to cations, so they compare only between sites with like neighbours, and to about 0.03 electron. A positive imbalance makes Vzz more positive, but uneven p orbitals, which aren't counted, often outweigh it.", "The isomer shift is against a source in Pt, from the density at the nucleus by a straight line that is fitted to the measured shifts of 12 sites. It misses those by nearly a fifth of their range, so the shift isn't given as a value.", "The remaining notes are on the crystal's structure and ground state.", "Another structure of this formula, one from OQMD in space group Cmmm, lies 65 meV per atom below the crystal."]}, "run_times": {"this_property": ["r²SCAN+rVV10 single point with electric field gradients (10 atoms, 1,372 k-points): 54 s on 4 vCPUs (Intel Xeon).", "r²SCAN+rVV10 single point with electric field gradients on a coarser k-mesh as a check (10 atoms, 640 k-points): 48 s on 4 vCPUs (Intel Xeon).", "r²SCAN+rVV10 single point (10 atoms, 350 k-points): 76 s on 4 vCPUs (Intel Xeon).", "Together these used 12 vCPU-minutes."]}}